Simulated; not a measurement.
{"property": "segregation of a dopant, solute or vacancy to a planar fault", "host": "Hf", "host_structure": "hcp", "fault": "I2 stacking fault on (0 0 0 1)", "guest": "Fe on a site of Hf", "series": ["Guests on sites of Hf at the I2 stacking fault on (0 0 0 1) in hcp Hf"], "definition": "A segregation energy is that of the cell with the guest at a site, less that with it at the reference, 11.4 Å from the fault's middle. A negative one means that the fault binds the guest.", "method": "r²SCAN, with plane waves and PAW, in a fixed periodic cell of 120 sites, in which the faults lie 25 Å apart and the guest 11.1 Å from its images. The learned potential PET-MAD, which knows no charge, relaxed 12 starts, with the guest or its neighbours pushed off each site. r²SCAN relaxed every atom, from each ideal site and from a form off it, keeping each start's symmetry. The plane waves faded out smoothly about a cutoff of 510 eV, with Gaussian smearing of 0.2 eV, and energies are taken to zero width. It was relaxed on 3×3×1 k-points, and its energy is on 6×6×2. The DFT code's search for lower electronic states ran on each final structure, on the coarser mesh, and included magnetic ones. PBEsol and RPBE repeated the main sites as single points on r²SCAN's structures, at 390 and 390 eV. The structures were scaled by 0.989 for PBEsol and 1.012 for RPBE, which brings the pure host to that functional's own volume. There is no spin–orbit coupling, and no vibration or temperature. Neighbours are listed out to 3.81 Å, or to 1.22 times the nearest one's distance if that is more.", "known_errors": "No segregation energy has been checked directly. The changes that they imply in an intrinsic fault's energy missed their check against four measured alloys of Cu and Ag, with 5 to 10% of solute: all fell, as measured, but the median error was 75% (8 mJ/m²), and the three of Cu fell too far. Wider or longer cells, or denser k-meshes, moved the energies of ten substitutional solutes in nonmagnetic elemental metals by 0.005 eV (5%) on average, and at most by 0.02. Larger cells weren't tried in compounds. A search with three times the starts and no symmetry changed one of 13 cases drawn at random, none of them an interstitial, by over 0.01 eV. That was Ni in TiN, by 0.06, which can leave its site in several directions. A metal's expansion is an estimate, corrected by the finer mesh's stress and a guessed stiffness, and can differ by 0.05 Å from its relaxed structure's.", "segregation_energy_on_the_site_nearest_the_fault's_middle_eV": {"r2SCAN": -0.182, "PBEsol": -0.152, "RPBE": -0.169}, "agreement": "The methods agree on the sign. They span 0.03, or 18% of their mean size.", "sites": [{"height_ang": -1.28, "segregation_energy_eV": {"r2SCAN": -0.182, "PBEsol": -0.152, "RPBE": -0.169}, "r2SCAN": {"without_the_guest": {"stacking": "cubic", "neighbours_ang": "3 Hf at 3.144, 3 Hf at 3.160, 6 Hf at 3.199"}, "neighbours_ang": "3 Hf at 3.092, 3 Hf at 3.114, 6 Hf at 3.173", "move_off_the_site_ang": 0.03, "moment_muB": 3.05, "segregation_on_the_coarser_mesh_eV": -0.15}}, {"height_ang": -3.83, "segregation_energy_eV": {"r2SCAN": -0.143, "PBEsol": -0.151, "RPBE": -0.127}, "r2SCAN": {"without_the_guest": {"stacking": "hexagonal", "neighbours_ang": "3 Hf at 3.137, 3 Hf at 3.144, 6 Hf at 3.199"}, "neighbours_ang": "3 Hf at 3.066, 3 Hf at 3.102, 6 Hf at 3.163", "move_off_the_site_ang": 0.03, "moment_muB": 3.13, "segregation_on_the_coarser_mesh_eV": -0.122}}, {"height_ang": -8.88, "segregation_energy_eV": {"r2SCAN": 0.006}, "r2SCAN": {"without_the_guest": {"stacking": "hexagonal", "neighbours_ang": "3 Hf at 3.123, 3 Hf at 3.130, 6 Hf at 3.199"}, "neighbours_ang": "3 Hf at 3.070, 3 Hf at 3.077, 6 Hf at 3.152", "move_off_the_site_ang": 0.0, "moment_muB": 3.14, "segregation_on_the_coarser_mesh_eV": 0.008}}, {"height_ang": -11.41, "role": "the reference", "stands_at_eV": 0.0, "r2SCAN": {"without_the_guest": {"stacking": "hexagonal", "neighbours_ang": "3 Hf at 3.125, 3 Hf at 3.130, 6 Hf at 3.199"}, "neighbours_ang": "6 Hf at 3.075, 6 Hf at 3.151", "move_off_the_site_ang": 0.0, "moment_muB": 3.14}}], "change_in_the_fault's_energy_for_each_percent_of_those_sites_mJ_per_m2": {"about": "It's an estimate for dilute guests spread at random, with no segregation. One part sums the energies on the 4 atomic planes of Hf nearest the fault, and is uncertain by about 0.4, from the reference alone. The other is from the fault's own stress, as each per cent changes the lattice by −0.135%, taken as alike along all axes.", "r2SCAN": -13.1, "its_parts": {"from_the_sites": -11.7, "from_the_lattice": -1.4}}, "relaxation_volume_at_the_reference_from_the_cell's_pressure_r2SCAN_ang3": -9.1, "clean_fault_r2SCAN": {"energy_mJ_per_m2": 346, "expansion_along_the_normal_ang": 0.1, "volume_for_each_site_ang3": 22.45}, "perfect_crystal_r2SCAN": {"space_group": "P6_3/mmc (194)", "unstrained_cell_to_which_the_indices_refer": {"a_ang": 3.198, "b_ang": 3.198, "c_ang": 5.047, "alpha": 90.0, "beta": 90.0, "gamma": 120.0}, "bulk_modulus_at_fixed_shape_and_sites_GPa": 110}, "structures_r2SCAN": {"about": "The atoms are those nearest the guest, in Å from it, with z along the fault's normal.", "cell_ang": [[9.596, -5.54, 0.0], [0.0, 11.08, 0.0], [-1.599, -0.923, 25.337]], "at_a_height_of_-1.28_ang": ["Fe 0.000 0.000 0.000", "Hf -1.582 0.915 2.493", "Hf 0.002 -1.828 2.493", "Hf 1.586 0.916 2.494", "Hf -1.553 -0.897 -2.545", "Hf 0.002 1.795 -2.545", "Hf 1.556 -0.897 -2.545", "Hf 1.586 2.746 -0.042", "Hf 3.171 0.001 -0.042", "Hf -1.585 -2.747 -0.043", "Hf -3.171 0.002 -0.043", "Hf -1.588 2.748 -0.042", "Hf 1.586 -2.750 -0.042", "Hf -3.220 -1.859 2.539", "Hf 3.223 -1.859 2.539", "Hf 0.002 3.721 2.539", "Hf 0.001 -3.715 -2.587", "Hf -3.216 1.859 -2.588", "Hf 3.220 1.859 -2.588", "Hf 0.000 0.000 -5.068", "Hf -1.594 -0.921 5.042", "Hf 1.595 -0.920 5.043", "Hf 0.001 1.841 5.043", "Hf -1.599 -4.592 2.517", "Hf -4.777 0.912 2.517", "Hf 1.603 -4.593 2.517", "Hf -3.176 3.684 2.517", "Hf 3.195 -3.680 -2.563", "Hf -1.589 4.607 -2.563", "Hf 4.786 -0.925 -2.563"], "at_the_reference": ["Fe 0.000 0.000 0.000", "Hf -1.563 -0.902 -2.488", "Hf 1.562 -0.903 -2.488", "Hf -0.001 1.804 -2.488", "Hf -1.564 -0.903 2.490", "Hf 1.564 -0.903 2.490", "Hf 0.000 1.806 2.490", "Hf 1.599 2.713 -0.003", "Hf 3.149 0.028 -0.003", "Hf -1.551 -2.744 -0.003", "Hf 1.549 -2.745 -0.004", "Hf -3.152 0.029 -0.003", "Hf -1.603 2.714 -0.004", "Hf 3.215 1.856 -2.527", "Hf 3.215 1.856 2.529", "Hf 0.000 -3.712 2.529", "Hf 0.000 -3.713 -2.528", "Hf -3.215 1.856 2.529", "Hf -3.216 1.856 -2.528", "Hf -0.002 -0.001 4.992", "Hf -0.002 -0.001 -5.000", "Hf 3.179 -3.683 -2.509", "Hf 4.779 -0.913 -2.509", "Hf -1.600 4.595 -2.509", "Hf 1.599 4.595 -2.509", "Hf -4.780 -0.913 2.512", "Hf -3.180 -3.683 2.512", "Hf 3.180 -3.683 2.512", "Hf -1.599 4.595 2.512", "Hf -0.002 5.525 -0.004"]}, "run_times": ["r²SCAN relaxation of the perfect crystal, in the DFT code (2 atoms): 20 s on 8 vCPUs (AMD EPYC).", "r²SCAN relaxation of a fault, with single points of it and of the perfect crystal, in the DFT code (10 atoms): 717 s on 16 vCPUs (Intel Xeon).", "a search of a guest's sites and forms on the learned potential PET-MAD (120 atoms): 53 s on 16 vCPUs (AMD EPYC).", "r²SCAN runs of the wide cell without a guest, in the DFT code, 2 runs (120 atoms): 285 to 1,050 s each on 16 vCPUs (AMD EPYC, Intel Xeon).", "r²SCAN relaxation and single point of a guest at one site, in the DFT code, 8 runs (120 atoms): 113 to 211 s each on one H100.", "PBEsol search for the perfect crystal's volume, in the DFT code (2 atoms): 12 s on 8 vCPUs (Intel Xeon).", "PBEsol single points on r²SCAN's structures, in the DFT code, 3 runs (120 atoms): 43 to 56 s each on one H100.", "RPBE search for the perfect crystal's volume, in the DFT code (2 atoms): 15 s on 8 vCPUs (Intel Xeon).", "RPBE single points on r²SCAN's structures, in the DFT code, 3 runs (120 atoms): 46 to 59 s each on one H100."]}